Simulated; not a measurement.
{"formula": "NaSrCoH6", "space_group": "F-43m", "property": "refractive index and optical absorption", "method": {"name": "r²SCAN by independent particles, moved to HSE06's gap, without excitons, local fields, phonons or spin–orbit coupling", "program": "dft"}, "notes": ["The onsets share the error of HSE06's gap. In our tests on eight compounds of Cr, Fe, Co or Ni without moments, HSE06's gap was always wider than the measured one, by 0.5 to 2.3 eV, about as much as it lay above plain r²SCAN's.", "The remaining notes are on the crystal's structure and ground state.", "The gap in r²SCAN is typically 20 to 30% too narrow, by our tests."], "caution": "Some of these results are doubtful; see the notes after them.", "structure": {"cell": {"a": 7.229}, "sites": [["Na", "4a", 0, 0, 0], ["Sr", "4b", 0.5, 0.5, 0.5], ["Co", "4c", 0.25, 0.25, 0.25], ["H", "24g", 0.0372, 0.25, 0.25]], "relaxed_in": "r²SCAN", "starting_structure": "a calculated one, made by putting other elements into a structure from the Materials Project or the Crystallography Open Database and relaxing it with the learned potential PET-OMat"}, "values": {"refractive_index_at_long_wavelengths": 1.81, "electronic_permittivity": 3.26, "refractive_index_at_589_nm": 1.84, "abbe_number": 34, "onset_of_direct_absorption_at_1_per_μm_eV": 4.7, "onset_above_band_gap_eV": 0.23, "onset_of_direct_absorption_at_10_per_μm_eV": 6.12, "direct_absorption_at_589_nm_per_μm": 0, "efficiency_of_an_ideal_solar_cell_0.5_μm_thick_by_direct_absorption_percent": 0.0}, "ground_state": {"method": "r²SCAN", "program": "dft", "energy_above_hull_meV_per_atom": 0, "magnetic_order": "none"}, "notes_on_the_results": {"notes": ["The shift to HSE06's gap, of 1.97 eV, is probably set by d or f levels. It would then be false for the other transitions, and this spectrum far from the real one.", "Every transition is moved up by 1.97 eV, which makes the least direct gap 4.48 eV, as in HSE06. That is also its band gap, to within 0.02 eV.", "The transition across r²SCAN's least direct gap, at X, is weak: its Kane energy 2|p|²/m is 0.03 eV, as a mean over polarisations. That is summed over the 2 transitions within about 0.03 eV of the lowest. The first transition at that point whose mean Kane energy is 1 eV or more lies 1.61 eV higher.", "Up to 11 eV, the mean ε₂, smoothed by 0.1 eV, has peaks of 7.8 at 7.4 eV, 4.2 at 9.4 eV and 5.6 at 9.9 eV.", "If this gap lies between the filled and the empty d levels of Co, HSE06 may overstate it, since in pyrite it sets such levels over 1 eV farther apart than GW does (Zhang and Jiang, 2021, Front. Chem. 9, 747972). The onsets would then be too high, and the index too low."], "on_the_method": {"known_error": "In our test on pyrite, in which so large a shift was set by d levels, this method put the edge of absorption over 1 eV too high."}}, "run_times": {"this_property": ["HSE06 single point with band energies (9 atoms, 5×5×5 k-mesh, bands at 3 k-points): 6 s on 16 vCPUs (AMD EPYC).", "r²SCAN single point with independent-particle optics (9 atoms, 6×6×6 k-mesh, 55 bands, k·p interpolation between the k-points): 21 s on 4 vCPUs (Intel Xeon).", "r²SCAN single point with independent-particle optics (9 atoms, 6×6×6 k-mesh, 1 k-point for the optics, 24 empty bands): 10 s on 4 vCPUs (Intel Xeon).", "Together these used 3.7 vCPU-minutes."]}}